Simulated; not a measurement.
{"formula": "Mn3Si", "space_group": "Fm-3m", "property": "relaxed structure and ground state", "method": {"name": "revPBE", "program": "dft", "in_general": "The crystal is relaxed with density functional theory in a plane-wave PAW code, using revPBE, a GGA functional, with spin. DFT starts from a learned potential's guess (PET-MAD or PET-OMat) where that lies near the starting structure, and from the starting structure too where the guess goes far. A few collinear magnetic orders are tried wherever a moment survives, and the relaxation keeps the starting symmetry unless such an order lowers it. All this is at 0 K, for perfectly ordered crystals, without zero-point energy, spin–orbit coupling, a Hubbard U or long-range dispersion forces."}, "values": {"volume_Å3_per_atom": 11.44, "density_g_per_cm3": 7.0, "formation_energy_eV_per_atom": -0.308, "band_gap_eV": 0.0, "magnetic_order": "ferrimagnetic", "net_spin_moment_μB_per_formula_unit": 1.0, "largest_atomic_spin_moment_μB": 2.56}, "structure": {"cell": {"a": 5.677}, "sites": [["Mn", "4a", 0, 0, 0], ["Mn", "8c", 0.25, 0.25, 0.25], ["Si", "4b", 0.5, 0.5, 0.5]], "relaxed_in": "revPBE", "starting_structure": "a measured one from the Crystallography Open Database", "before_relaxation": {"space_group": "Fm-3m", "cell": {"a": 5.722}, "sites": [["Mn", "4a", 0, 0, 0], ["Mn", "8c", 0.25, 0.25, 0.25], ["Si", "4b", 0.5, 0.5, 0.5]]}}, "measured": ["Measured at an unlisted temperature: a = 5.722 Å (Acta Chemica Scandinavica, 1960; COD 9015794). The relaxed volume is 2.3% smaller."], "notes_on_the_results": {"notes": ["Relaxed Mn₃Si: space group Fm-3m, 4 atoms in the primitive cell, 11.44 Å³ per atom, 7.00 g/cm³", "Neighbours: Mn1 has 8 Mn at 2.46 Å and 6 Si at 2.84 Å. Mn2 has 4 Si at 2.46 Å and 10 Mn (4 at 2.46 and 6 at 2.84 Å). Si has 14 Mn (8 at 2.46 and 6 at 2.84 Å).", "Formation energy: −0.308 eV per atom, from α-Mn (space group I-43m, taken as ferrimagnetic, unlike the real metal) and Si (space group Fd-3m).", "Magnetism: ferrimagnetic, with a net moment of 1.00 μB per formula unit (μ₀M = 0.256 T). Spins are opposed in all of the Mn1–Mn2 pairs at 2.46 Å and in none of the Mn2–Mn2 pairs at 2.84 Å. The moments within atomic spheres, whose radii are about 0.4 of each atom's shortest bond and so grow with it, are Mn1 2.56, Mn2 −0.82, Si 0.04 μB.", "This is the lowest state found from 14 collinear starts. On the structure relaxed from parallel spins, rougher runs with fewer k-points give the states these energies in meV per Mn, by the share of Mn1–Mn1 pairs that are opposed: parallel on Mn1 with Mn2 opposed, 0; half at 4.01 Å and 2/3 at 5.68 Å, +9.4; half at 4.01 Å and all at 5.68 Å, +13.8; 2/3 at 4.01 Å and none at 5.68 Å, +25. With each relaxed and with the full k-points, the best other state of short period whose large spins aren't parallel lies 11.5 meV per Mn higher. An order that turns over less often, as with two layers up and two down, or unevenly, as with one spin in four, lies closer to parallel spins, at +6.5 meV per Mn with the full k-points, but isn't counted as the best other state. The list leaves out the state without moments, which lies at +192.", "Band gap (revPBE): none, so it is a metal. The density of states at the Fermi level, averaged over about 0.1 eV, is 0.57 per eV per atom. Its spin polarisation is 96%, in favour of the majority spin. It is on the verge of being a half-metal, and isn't counted as one: the minority spin has a gap of 0.60 eV, with the Fermi level within 0.05 eV of its lower edge."]}, "run_times": {"this_calculation": ["revPBE single point, 5 runs (spin-polarised): from 4 s to 39 s (both of those: 4 atoms, 9×9×9 k-mesh, light settings) on 4 vCPUs, summing to 1.7 min.", "revPBE single point (16 atoms, 216 k-points, spin-polarised, light settings): 13 s on 16 vCPUs (AMD EPYC).", "revPBE relaxation, 2 runs (4 atoms, spin-polarised): 5 s (1,024 k-points, 6 steps) and 35 s (17×17×17 k-mesh, 4 steps) on 4 vCPUs.", "revPBE relaxation, 4 runs (spin-polarised): from 4 s (8 atoms, 500 k-points, 6 steps) to 10 s (16 atoms, 210 k-points, 7 steps) on 16 vCPUs (AMD EPYC), summing to 27 s.", "revPBE single point, 12 runs: from 3 s (4 atoms, 9×9×9 k-mesh, light settings) to 25 s (8 atoms, 432 k-points, spin-polarised, light settings) on 4 vCPUs, summing to 1.7 min.", "revPBE single point, 3 runs (spin-polarised): from 12 s (8 atoms, 3,456 k-points) to 41 s (16 atoms, 1,728 k-points) on 16 vCPUs, summing to 68 s.", "revPBE relaxation (8 atoms, 392 k-points, spin-polarised, 8 steps): 19 s on 16 vCPUs (AMD EPYC).", "revPBE single point with band energies, 2 runs (4 atoms, 6,912 k-points, spin-polarised): 9 s (bands at 5 k-points) and 10 s (bands at 145 k-points) on 4 vCPUs (AMD EPYC).", "Together these used 51 vCPU-minutes."]}}